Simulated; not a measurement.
{"formula": "Hf2Pd2AlSb", "space_group": "I-42d", "property": "piezoelectric response", "method": {"name": "r²SCAN, from the Berry phases and stresses of strained cells, the Born charges and the vibrations at Γ, at 0 K", "program": "dft", "known_error": "In our tests of r²SCAN on three crystals like wurtzite, d₃₃ was 2 to 20% from the measured one, and a soft crystal's coefficients, or those whose electrons' and atoms' parts largely cancel, can be much further off."}, "notes": ["The coefficients are the independent ones of one domain, in Voigt's notation, with x along a and y in the plane of a and b. e is for a held strain, and d for a free crystal. Both change sign in the inverted crystal.", "The values leave out spin–orbit coupling.", "The remaining notes are on the crystal's structure and ground state.", "In an intermetallic compound, boride, carbide or silicide of a transition metal, the gap in r²SCAN can be too wide as well as too narrow."], "structure": {"cell": {"a": 6.245, "c": 12.492}, "sites": [["Hf", "8c", 0, 0, 0.2449], ["Pd", "8d", 0.2425, 0.25, 0.125], ["Al", "4a", 0, 0, 0], ["Sb", "4b", 0, 0, 0.5]], "relaxed_in": "r²SCAN", "starting_structure": "a calculated one from the Open Quantum Materials Database"}, "values": {"largest_longitudinal_e_C_per_m2": 0.34, "largest_longitudinal_d_pC_per_N": 2.3, "largest_shear_d_pC_per_N": 4.2, "size_of_hydrostatic_d_pC_per_N": 0.0, "largest_longitudinal_g_mV_m_per_N": 11.7, "largest_thickness_coupling_k2_percent": 0.3, "largest_shear_thickness_coupling_k2_percent": 0.7, "largest_clamped_film_e31f_C_per_m2": 0.32, "largest_harvesting_figure_GPa": 0.51, "e_C_per_m2": {"e14": -0.31, "e36": -0.27}, "d_pC_per_N": {"d14": -4.2, "d36": -3.6}, "elastic_constants_GPa": {"C11": 203, "C12": 103, "C13": 101, "C33": 199, "C44": 74.4, "C66": 73.4}}, "ground_state": {"method": "r²SCAN", "program": "dft", "energy_above_hull_meV_per_atom": 0, "magnetic_order": "none"}, "notes_on_the_results": {"notes": ["The longitudinal e is largest in size along (x, y, z) = (0.58, 0.58, 0.58), at −0.34 C/m². Of that, +0.05 comes from the electrons with the atoms held, and −0.39 from the atoms' shifts, to which the vibration at 170 cm⁻¹ (54% Hf, 23% Sb and 20% Pd, by kinetic energy) gives −0.34.", "A plate's most nearly longitudinal thickness vibration has a coupling k² of up to 0.3%, with the plate's normal along (x, y, z) = (0.58, 0.58, 0.58). Along it, the static permittivity with the cell held is 22.2, and the stiffness against stretching is 233 GPa. A shear thickness vibration's k² is up to 0.7%, with the normal along the lattice's [110]. Its motion is along (x, y, z) = (0.00, 0.00, 1.00), with an e of 0.31 C/m² in size and a stiffness at zero field of 74.4 GPa. The static permittivity along that normal is 22.0.", "In a film that its substrate holds in the plane, the transverse coefficient e₃₁,f, which is the charge on its faces for a stretch in the plane, is up to 0.32 C/m² in size, with the film's normal along (x, y, z) = (0.51, 0.69, 0.52). With that normal, e₃₁,f is +0.32 C/m² for a stretch along (x, y, z) = (−0.66, −0.08, 0.75), against +0.23 for one across that. Of the +0.32, −0.04 comes from the electrons with the atoms held, and +0.36 from the atoms' shifts, to which the vibration at 170 cm⁻¹ (54% Hf, 23% Sb and 20% Pd, by kinetic energy) gives +0.41. The harvesting figure e₃₁,f²/ε is up to 0.51 GPa, with the normal along (x, y, z) = (0.51, 0.69, 0.52), where the film's relative permittivity is 22.2.", "In size, the largest longitudinal d is 2.3 pC/N, along (x, y, z) = (0.58, 0.58, 0.58). The largest voltage coefficient g of a plate with electrodes on its faces, which is d over the free crystal's permittivity, both along its normal, is 11.7 mV m/N, along (x, y, z) = (0.58, 0.58, 0.57). The largest shear coefficient of any cut is 4.2 pC/N in size, with the field along a, and the shear in the plane normal to the field. The crystal isn't polar, so an equal pressure on all sides gives no polarisation."]}, "run_times": {"this_property": ["r²SCAN DFPT Γ-point phonons, permittivity and Born charges with their ground state (12 atoms, 147 k-points, further k-points of its own for the field's response): 4.9 min on 16 vCPUs (Intel Xeon).", "r²SCAN single point with Berry-phase polarisation (12 atoms, 8×8×8 k-mesh): 2.7 min on 4 vCPUs (Intel Xeon).", "r²SCAN single point with Berry-phase polarisation, 4 runs (12 atoms, 8×8×8 k-mesh): 34 to 75 s each on 16 vCPUs, summing to 3.8 min.", "Together these used 2.5 vCPU-hours."]}}